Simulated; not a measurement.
{"series": "dissociative adsorption, as the site changes (reaction: N₂H₄(g) → N₂H₃* + H*; crystal: InN; face: (10-10); cover of the other sites: none)", "what_changes": "the site", "about": "These values are gathered from the members' own records, and the series may have further members that aren't given here. A pair of members is compared in the methods that have both. The methods disagree on it if two put it in opposite orders, each by more than any stated margin, and it's otherwise too close to tell if one is within that margin. Signs are counted likewise. A percentage is null where the mean size is within the margin. Agreement between methods doesn't show that they're right.", "quantities": [{"quantity": "the barrier from the lowest earlier minimum on the surface to the saddle, in eV", "methods_and_checks": ["Plane-wave PAW DFT on slabs in the DFT code, with no zero-point terms. A learned potential proposed the structures, r²SCAN+rVV10 converged them, and any other method is a single point on those. This sort of step missed our check against measurements. Against 3 measured activation energies of hydrides' and HCl's sticking on Si(001) and Ge(001), with zero-point terms added and the lowest of our mechanisms for each, r²SCAN+rVV10 was off by 0.33 eV on average (98% of their mean size), and too low in each. On the same structures the error was 0.26 eV (77%) in HSE06-D3(BJ), 0.21 eV (62%) in rev-vdW-DF2, 0.19 eV (57%) in RPBE. An apparent activation energy of sticking is only a rough measure of the saddle's energy from the gas. RPBE has no dispersion term, so can put a state that dispersion binds, as it does a large adsorbed molecule, far too high. The methods' agreement is therefore also counted without it."], "members": [{"member": "at two bonded surface atoms (bare In and bare N)", "r²SCAN+rVV10": 0.66, "HSE06-D3(BJ)": 0.64, "rev-vdW-DF2": 0.7, "RPBE": 0.64}, {"member": "at two top atoms that face each other across a trough (bare In and bare N)", "r²SCAN+rVV10": 0.13, "HSE06-D3(BJ)": 0.16, "rev-vdW-DF2": 0.12, "RPBE": 0.14}], "agreement": {"margin": 0.03, "all methods but RPBE": {"on_each_member's_sign": {"agree": 2, "disagree": 0}, "on_each_pair's_order": {"agree": 1, "disagree": 0}}, "all methods": {"on_each_member's_sign": {"agree": 2, "disagree": 0}, "on_each_pair's_order": {"agree": 1, "disagree": 0}}, "HSE06-D3(BJ) against r²SCAN+rVV10": {"on_each_member's_sign": {"agree": 2, "disagree": 0}, "on_each_pair's_order": {"agree": 1, "disagree": 0}, "mean_difference": 0.005, "mean_absolute_difference_as_percent_of_the_mean_size": 6.3, "mean_absolute_difference_in_changes_between_members_as_percent_of_their_mean_size": 9.4}, "rev-vdW-DF2 against r²SCAN+rVV10": {"on_each_member's_sign": {"agree": 2, "disagree": 0}, "on_each_pair's_order": {"agree": 1, "disagree": 0}, "mean_difference": 0.015, "mean_absolute_difference_as_percent_of_the_mean_size": 6.3, "mean_absolute_difference_in_changes_between_members_as_percent_of_their_mean_size": 9.4}, "RPBE against r²SCAN+rVV10": {"on_each_member's_sign": {"agree": 2, "disagree": 0}, "on_each_pair's_order": {"agree": 1, "disagree": 0}, "mean_difference": -0.005, "mean_absolute_difference_as_percent_of_the_mean_size": 3.8, "mean_absolute_difference_in_changes_between_members_as_percent_of_their_mean_size": 5.7}}}, {"quantity": "the largest rise on the whole way from the reactants to the products, any desorption included, in eV", "methods_and_checks": ["Plane-wave PAW DFT on slabs in the DFT code, with no zero-point terms. A learned potential proposed the structures, r²SCAN+rVV10 converged them, and any other method is a single point on those. This sort of step missed our check against measurements. Against 3 measured activation energies of hydrides' and HCl's sticking on Si(001) and Ge(001), with zero-point terms added and the lowest of our mechanisms for each, r²SCAN+rVV10 was off by 0.33 eV on average (98% of their mean size), and too low in each. On the same structures the error was 0.26 eV (77%) in HSE06-D3(BJ), 0.21 eV (62%) in rev-vdW-DF2, 0.19 eV (57%) in RPBE. An apparent activation energy of sticking is only a rough measure of the saddle's energy from the gas. RPBE has no dispersion term, so can put a state that dispersion binds, as it does a large adsorbed molecule, far too high. The methods' agreement is therefore also counted without it."], "members": [{"member": "at two bonded surface atoms (bare In and bare N)", "r²SCAN+rVV10": 0.66, "HSE06-D3(BJ)": 0.64, "rev-vdW-DF2": 0.7, "RPBE": 0.64}, {"member": "at two top atoms that face each other across a trough (bare In and bare N)", "r²SCAN+rVV10": 0.13, "HSE06-D3(BJ)": 0.16, "rev-vdW-DF2": 0.12, "RPBE": 0.14}], "agreement": {"margin": 0.03, "all methods but RPBE": {"on_each_member's_sign": {"agree": 2, "disagree": 0}, "on_each_pair's_order": {"agree": 1, "disagree": 0}}, "all methods": {"on_each_member's_sign": {"agree": 2, "disagree": 0}, "on_each_pair's_order": {"agree": 1, "disagree": 0}}, "HSE06-D3(BJ) against r²SCAN+rVV10": {"on_each_member's_sign": {"agree": 2, "disagree": 0}, "on_each_pair's_order": {"agree": 1, "disagree": 0}, "mean_difference": 0.005, "mean_absolute_difference_as_percent_of_the_mean_size": 6.3, "mean_absolute_difference_in_changes_between_members_as_percent_of_their_mean_size": 9.4}, "rev-vdW-DF2 against r²SCAN+rVV10": {"on_each_member's_sign": {"agree": 2, "disagree": 0}, "on_each_pair's_order": {"agree": 1, "disagree": 0}, "mean_difference": 0.015, "mean_absolute_difference_as_percent_of_the_mean_size": 6.3, "mean_absolute_difference_in_changes_between_members_as_percent_of_their_mean_size": 9.4}, "RPBE against r²SCAN+rVV10": {"on_each_member's_sign": {"agree": 2, "disagree": 0}, "on_each_pair's_order": {"agree": 1, "disagree": 0}, "mean_difference": -0.005, "mean_absolute_difference_as_percent_of_the_mean_size": 3.8, "mean_absolute_difference_in_changes_between_members_as_percent_of_their_mean_size": 5.7}}}, {"quantity": "the saddle's energy from the gas, in eV", "methods_and_checks": ["Plane-wave PAW DFT on slabs in the DFT code, with no zero-point terms. A learned potential proposed the structures, r²SCAN+rVV10 converged them, and any other method is a single point on those. This sort of step missed our check against measurements. Against 3 measured activation energies of hydrides' and HCl's sticking on Si(001) and Ge(001), with zero-point terms added and the lowest of our mechanisms for each, r²SCAN+rVV10 was off by 0.33 eV on average (98% of their mean size), and too low in each. On the same structures the error was 0.26 eV (77%) in HSE06-D3(BJ), 0.21 eV (62%) in rev-vdW-DF2, 0.19 eV (57%) in RPBE. An apparent activation energy of sticking is only a rough measure of the saddle's energy from the gas. RPBE has no dispersion term, so can put a state that dispersion binds, as it does a large adsorbed molecule, far too high. The methods' agreement is therefore also counted without it."], "members": [{"member": "at two bonded surface atoms (bare In and bare N)", "r²SCAN+rVV10": -1.26, "HSE06-D3(BJ)": -1.18, "rev-vdW-DF2": -1.05, "RPBE": -0.39}, {"member": "at two top atoms that face each other across a trough (bare In and bare N)", "r²SCAN+rVV10": -1.79, "HSE06-D3(BJ)": -1.65, "rev-vdW-DF2": -1.62, "RPBE": -0.89}], "agreement": {"margin": 0.03, "all methods but RPBE": {"on_each_member's_sign": {"agree": 2, "disagree": 0}, "on_each_pair's_order": {"agree": 1, "disagree": 0}}, "all methods": {"on_each_member's_sign": {"agree": 2, "disagree": 0}, "on_each_pair's_order": {"agree": 1, "disagree": 0}}, "HSE06-D3(BJ) against r²SCAN+rVV10": {"on_each_member's_sign": {"agree": 2, "disagree": 0}, "on_each_pair's_order": {"agree": 1, "disagree": 0}, "mean_difference": 0.11, "mean_absolute_difference_as_percent_of_the_mean_size": 7.2, "mean_absolute_difference_in_changes_between_members_as_percent_of_their_mean_size": 11.3}, "rev-vdW-DF2 against r²SCAN+rVV10": {"on_each_member's_sign": {"agree": 2, "disagree": 0}, "on_each_pair's_order": {"agree": 1, "disagree": 0}, "mean_difference": 0.19, "mean_absolute_difference_as_percent_of_the_mean_size": 12.5, "mean_absolute_difference_in_changes_between_members_as_percent_of_their_mean_size": 7.5}, "RPBE against r²SCAN+rVV10": {"on_each_member's_sign": {"agree": 2, "disagree": 0}, "on_each_pair's_order": {"agree": 1, "disagree": 0}, "mean_difference": 0.885, "mean_absolute_difference_as_percent_of_the_mean_size": 58.0, "mean_absolute_difference_in_changes_between_members_as_percent_of_their_mean_size": 5.7}}}, {"quantity": "the adsorption energy, in eV", "methods_and_checks": ["Plane-wave PAW DFT on slabs in the DFT code, with no zero-point terms. A learned potential proposed the structures, r²SCAN+rVV10 converged them, and any other method is a single point on those. This sort of step missed our check against measurements. Against 3 measured activation energies of hydrides' and HCl's sticking on Si(001) and Ge(001), with zero-point terms added and the lowest of our mechanisms for each, r²SCAN+rVV10 was off by 0.33 eV on average (98% of their mean size), and too low in each. On the same structures the error was 0.26 eV (77%) in HSE06-D3(BJ), 0.21 eV (62%) in rev-vdW-DF2, 0.19 eV (57%) in RPBE. An apparent activation energy of sticking is only a rough measure of the saddle's energy from the gas. RPBE has no dispersion term, so can put a state that dispersion binds, as it does a large adsorbed molecule, far too high. The methods' agreement is therefore also counted without it."], "members": [{"member": "at two bonded surface atoms (bare In and bare N)", "r²SCAN+rVV10": -1.92, "HSE06-D3(BJ)": -1.81, "rev-vdW-DF2": -1.74, "RPBE": -1.03}, {"member": "at two top atoms that face each other across a trough (bare In and bare N)", "r²SCAN+rVV10": -1.92, "HSE06-D3(BJ)": -1.81, "rev-vdW-DF2": -1.74, "RPBE": -1.03}], "agreement": {"margin": 0.03, "all methods but RPBE": {"on_each_member's_sign": {"agree": 2, "disagree": 0}, "on_each_pair's_order": {"agree": 0, "disagree": 0, "too_close_to_tell": 1}}, "all methods": {"on_each_member's_sign": {"agree": 2, "disagree": 0}, "on_each_pair's_order": {"agree": 0, "disagree": 0, "too_close_to_tell": 1}}, "HSE06-D3(BJ) against r²SCAN+rVV10": {"on_each_member's_sign": {"agree": 2, "disagree": 0}, "on_each_pair's_order": {"agree": 0, "disagree": 0, "too_close_to_tell": 1}, "mean_difference": 0.11, "mean_absolute_difference_as_percent_of_the_mean_size": 5.7, "mean_absolute_difference_in_changes_between_members_as_percent_of_their_mean_size": null}, "rev-vdW-DF2 against r²SCAN+rVV10": {"on_each_member's_sign": {"agree": 2, "disagree": 0}, "on_each_pair's_order": {"agree": 0, "disagree": 0, "too_close_to_tell": 1}, "mean_difference": 0.18, "mean_absolute_difference_as_percent_of_the_mean_size": 9.4, "mean_absolute_difference_in_changes_between_members_as_percent_of_their_mean_size": null}, "RPBE against r²SCAN+rVV10": {"on_each_member's_sign": {"agree": 2, "disagree": 0}, "on_each_pair's_order": {"agree": 0, "disagree": 0, "too_close_to_tell": 1}, "mean_difference": 0.89, "mean_absolute_difference_as_percent_of_the_mean_size": 46.4, "mean_absolute_difference_in_changes_between_members_as_percent_of_their_mean_size": null}}}, {"quantity": "the reaction energy, in eV", "methods_and_checks": ["Plane-wave PAW DFT on slabs in the DFT code, with no zero-point terms. A learned potential proposed the structures, r²SCAN+rVV10 converged them, and any other method is a single point on those. This sort of step missed our check against measurements. Against 3 measured activation energies of hydrides' and HCl's sticking on Si(001) and Ge(001), with zero-point terms added and the lowest of our mechanisms for each, r²SCAN+rVV10 was off by 0.33 eV on average (98% of their mean size), and too low in each. On the same structures the error was 0.26 eV (77%) in HSE06-D3(BJ), 0.21 eV (62%) in rev-vdW-DF2, 0.19 eV (57%) in RPBE. An apparent activation energy of sticking is only a rough measure of the saddle's energy from the gas. RPBE has no dispersion term, so can put a state that dispersion binds, as it does a large adsorbed molecule, far too high. The methods' agreement is therefore also counted without it."], "members": [{"member": "at two bonded surface atoms (bare In and bare N)", "r²SCAN+rVV10": -2.84, "HSE06-D3(BJ)": -2.81, "rev-vdW-DF2": -2.54, "RPBE": -1.93}, {"member": "at two top atoms that face each other across a trough (bare In and bare N)", "r²SCAN+rVV10": -2.45, "HSE06-D3(BJ)": -2.39, "rev-vdW-DF2": -2.19, "RPBE": -1.55}], "agreement": {"margin": 0.03, "all methods but RPBE": {"on_each_member's_sign": {"agree": 2, "disagree": 0}, "on_each_pair's_order": {"agree": 1, "disagree": 0}}, "all methods": {"on_each_member's_sign": {"agree": 2, "disagree": 0}, "on_each_pair's_order": {"agree": 1, "disagree": 0}}, "HSE06-D3(BJ) against r²SCAN+rVV10": {"on_each_member's_sign": {"agree": 2, "disagree": 0}, "on_each_pair's_order": {"agree": 1, "disagree": 0}, "mean_difference": 0.045, "mean_absolute_difference_as_percent_of_the_mean_size": 1.7, "mean_absolute_difference_in_changes_between_members_as_percent_of_their_mean_size": 7.7}, "rev-vdW-DF2 against r²SCAN+rVV10": {"on_each_member's_sign": {"agree": 2, "disagree": 0}, "on_each_pair's_order": {"agree": 1, "disagree": 0}, "mean_difference": 0.28, "mean_absolute_difference_as_percent_of_the_mean_size": 10.6, "mean_absolute_difference_in_changes_between_members_as_percent_of_their_mean_size": 10.3}, "RPBE against r²SCAN+rVV10": {"on_each_member's_sign": {"agree": 2, "disagree": 0}, "on_each_pair's_order": {"agree": 1, "disagree": 0}, "mean_difference": 0.905, "mean_absolute_difference_as_percent_of_the_mean_size": 34.2, "mean_absolute_difference_in_changes_between_members_as_percent_of_their_mean_size": 2.6}}}]}